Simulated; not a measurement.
{"formula": "YClF2", "space_group": "Cmcm", "property": "electric field gradients and quadrupole couplings", "method": {"name": "r²SCAN", "program": "dft", "known_error": "In our tests on 74 crystals, 83 quadrupole couplings of various elements lay typically 10% from the measured ones, and within 25% four times in five, though small ones can be far off."}, "notes": ["The gradients are for atoms at rest. Vzz is the tensor's principal value of largest size. A coupling is the size of eQVzz/h, for the isotope's tabulated quadrupole moment Q (Stone, IAEA, INDC(NDS)-0833, 2021).", "The remaining notes are on the crystal's structure and ground state.", "The gap of a halide in r²SCAN is typically 25 to 35% too narrow, by our tests."], "values": {"sites": {"Y": {"Vzz_1e21_V_per_m2": 8.15, "asymmetry": 0.07}, "Cl": {"Vzz_1e21_V_per_m2": -7.88, "asymmetry": 0.8, "Vzz_axis": "along c", "isotope": "35Cl", "quadrupole_coupling_size_MHz": 15.6, "highest_NQR_line_MHz": 8.57}, "F": {"Vzz_1e21_V_per_m2": -4.07, "asymmetry": 0.26}}}, "structure": {"cell": {"a": 3.724, "b": 9.858, "c": 6.859}, "sites": [["Y", "4c", 0, 0.2391, 0.25], ["Cl", "4c", 0, 0.9544, 0.25], ["F", "8f", 0, 0.319, 0.5675]], "relaxed_in": "r²SCAN", "starting_structure": "a calculated one, made by putting other elements into a structure from the Materials Project or the Crystallography Open Database and relaxing it with the learned potential PET-OMat"}, "ground_state": {"method": "r²SCAN", "program": "dft", "energy_above_hull_meV_per_atom": 6, "magnetic_order": "none"}, "notes_on_the_results": {"notes": ["By Löwdin's projections, Cl's p orbital along the axis of Vzz holds 1.91 electrons, and the two across it 1.79 each on average. These counts move charge from anions to cations, so they compare only between sites with like neighbours, and to about 0.03 electron. In our tests an imbalance of under 0.2 electron followed the gradient poorly."]}, "run_times": {"this_property": ["r²SCAN single point with electric field gradients (8 atoms, 288 k-points): 11 s on 4 vCPUs (Intel Xeon).", "r²SCAN single point (8 atoms, 288 k-points): 13 s on 4 vCPUs (Intel Xeon).", "Together these used 96 vCPU-seconds."]}}